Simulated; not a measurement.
{"formula": "Rb2CeSc2Se6", "space_group": "C2/m", "property": "effective masses", "method": {"name": "r²SCAN+rVV10 without spin–orbit coupling or phonons, as the bare bands' conductivity masses, averaged over each edge's carriers at 300 K", "program": "The DFT code and BoltzTraP2 26.3.1"}, "notes": ["A carrier's mass is the harmonic mean over directions.", "The distance to the next band is the least at one k-point, among the states within 0.1 eV of the edge.", "A density-of-states mass gives the effective density of states at 300 K, and can lie under the conductivity mass where a band isn't parabolic.", "Values are capped at 50 mₑ. A heavier mass is only rough, and the interpolation's noise can make it far too light.", "Coordinates of k are in the reciprocal axes of the conventional cell.", "The remaining notes are on the crystal's structure and ground state.", "r²SCAN leaves the 4f electron of trivalent Ce at the Fermi level, which can make an insulator a metal. A partly filled 4f shell has several states in r²SCAN, and a calculation can end in one that is up to 0.1 eV per atom above the lowest."], "caution": "Some of these results are doubtful; see the notes after them.", "structure": {"cell": {"a": 6.919, "b": 12.068, "c": 8.357, "beta": 105.78}, "sites": [["Rb", "4g", 0, 0.1641, 0], ["Ce", "2c", 0, 0, 0.5], ["Sc", "4h", 0, 0.333, 0.5], ["Se", "4i", 0.2856, 0, 0.311], ["Se", "8j", 0.2346, 0.1724, 0.6884]], "relaxed_in": "r²SCAN+rVV10", "starting_structure": "a calculated one from the Alexandria database"}, "values": {"electron_mass_mₑ": "over 50", "electron_masses_by_direction_mₑ": {"along a": "over 50", "along b": "over 50", "normal to the ab plane": "over 50"}, "electron_density_of_states_mass_mₑ": 34, "effective_density_of_conduction_states_at_300_K_per_cm3": 5e+21, "conduction_bottom_at": "zone-boundary point k = (0.5, 0.5, −0.5)", "distance_to_the_next_conduction_band_eV": 0.16, "hole_mass_mₑ": 1.2, "hole_masses_by_direction_mₑ": {"along a": 0.67, "along b": 0.91, "normal to the ab plane": 40}, "hole_density_of_states_mass_mₑ": 2.3, "effective_density_of_valence_states_at_300_K_per_cm3": 8.9e+19, "valence_top_at": "Γ", "distance_to_the_next_valence_band_eV": 0.0}, "ground_state": {"method": "r²SCAN+rVV10", "program": "dft", "energy_above_hull_meV_per_atom": 21, "magnetic_order": "none"}, "notes_on_the_results": {"notes": ["The conduction band comes within 0.02 eV of its bottom at Γ too.", "Electrons, whose edge lies at the zone-boundary point k = (0.5, 0.5, −0.5): 1400 mₑ along a, 1900 along b and 17000 normal to the ab plane, with a harmonic mean of 2300. Their band comes within 0.02 eV of that edge at Γ, where the gap counts as direct. Their density-of-states mass, with all bands and valleys, is 33.9 mₑ. At the edge's own wavevector, the next band lies 0.17 eV higher. Among the states within 0.1 eV of the edge, that vertical distance falls to about 0.16 eV.", "HSE06 puts a band edge in another valley, so the masses may differ from these.", "The gap of these bands, 1.05 eV, is well under HSE06's with spin–orbit coupling, 1.75, so their edges may be other states than the real ones, or have other shapes.", "The conduction band may be cerium's 4f, which r²SCAN misplaces.", "The remaining notes are on the crystal's structure and ground state.", "At its size, the gap in r²SCAN+rVV10 is typically 20 to 40% too narrow, by our tests, and can be under half the real one.", "Its Ce comes out tetravalent, with no moment, which is doubtful in a compound without N, O, F or Cl: in our tests Ce was trivalent in all 30 such compounds that had a gap and a measured structure, though most of their formulas ask for that. So the real crystal, if it exists, may have moments on Ce, and then a narrower gap or none, whatever the method's usual error."], "on_the_method": {"known_error": "We have no test on bands as narrow as its electrons', whose masses depend strongly on the functional, and whose real carriers often hop as small polarons."}}, "run_times": {"this_property": ["r²SCAN+rVV10 single point with band energies, 6 runs (11 atoms, 30 k-points): from 8 s (bands at 55 k-points) to 35 s (bands at 257 k-points) on 16 vCPUs, summing to 1.9 min.", "BoltzTraP2, band interpolation and Boltzmann transport (11 atoms, 10 bands, 590 irreducible k-points): 36 s on 4 vCPUs (AMD EPYC).", "Together these used 33 vCPU-minutes."]}}